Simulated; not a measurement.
{"reaction": "[Al(H₂O)₆]³⁺ + CHO₂⁻ ⇌ [Al(CHO₂)(H₂O)₅]²⁺ + H₂O", "what": "Binding of CHO₂⁻, to give Al(III) with 1 × formate, at a net charge of +2", "ligand": {"name": "formate", "as_a_neutral_molecule": "CH₂O₂", "SMILES_without_its_movable_protons,_and_with_its_donors_numbered": "[O-:1]C=[O:2]"}, "about": "An equilibrium in water at 25 °C and infinite dilution, of the sort that decides what wet etches, cleans and polishes dissolve and keep in solution. A complex here has one central atom, and is given in its lowest form found, with whatever number of bound waters that has. Ions and ligands are crossed to fill series, so many of these species would really precipitate, polymerise or react further, or form too slowly to be seen, and none of that is considered.", "series": ["Binding of CHO₂⁻, to give M(III) with 1 × formate, at a net charge of +2", "Binding of L, with a charge of −1, to give Al(III) with 1 × L, at a net charge of +2", "Binding of CHO₂⁻, to give Al(III) with n × formate, at a net charge of +3 − n"], "method": {"solvent": "There are two models of the water, both inside a continuum. The fuller one gives each solute 12 explicit outer waters, beyond any that are bound to its centre. The other has no outer waters. The continuum has no hydrogen bonds, and hydrates small or highly charged ions too weakly, so without outer waters a reaction that neutralises charge is often too favourable by many powers of ten.", "structures": "The learned potential OrbMol-v2, with a cheap continuum and corrections from DFT, searched the number of bound waters, the donors, the protons' places, the shape and the conformation. The lowest forms were then relaxed in B3LYP-D4 by PySCF, in C-PCM water with SMD's radii, with def2-SVP on H to F, def2-TZVP on heavier atoms (less the main groups' f functions), and diffuse functions on N, chalcogens and halogens. They were ranked by their free energy in ωB97M-V, the main method, less 8 kJ/mol for each bound water, which is our estimate of its gain from outer waters. The lowest was given outer waters, as were any close second and any likely form with one or two more bound waters, which may last only among outer ones. The lowest of those was then taken, by that method and the potential's vibrations, or by DFT's own where those were in doubt. It's used in every method. The model with no outer waters uses the form from which that cluster was begun, which needn't be its own lowest. Except under its clusters, a species is described below as it is with no outer waters.", "outer_waters": "The learned potential searched about 250 arrangements of the outer waters on that form, and B3LYP-D4 relaxed the whole of the likeliest cluster in which the solute keeps its protons and ligands. Its vibrations are from one-sided differences of DFT's forces, less the potential's estimate of their anharmonic error. A solute X has the chemical potential of X(H₂O)₁₂, less that of (H₂O)₁₂ at a twelfth of the liquid's concentration. One minimum so stands for the liquid's many arrangements. Bound waters may come off as it relaxes, which leaves more than 12 outer ones, and those further ones are subtracted at water's own chemical potential. The solute's conformation isn't searched again among the waters, so it may keep an inner hydrogen bond that they would really open. A free ligand, or an ion with only water's ligands, usually has the mean of two or three independent searches. Any CCSD(T) value with outer waters is ωB97M-V's, plus what CCSD(T) changes in the reaction without them, in which each proton is for this counted as H₃O⁺ less H₂O. There is none if a species has another form among the waters.", "free_energies": "All methods share the terms for nuclear motion: a rigid rotor with B3LYP-D4's unscaled harmonic vibrations, from differences of its forces, with Grimme's free-rotor entropy for modes under about 100 cm⁻¹. Small imaginary wavenumbers, which waters' nearly free turns often give, count as real. The terms include the spin's multiplicity and the symmetry number, which for a complex and its clusters is that of its donors on the nearest ideal polyhedron, halved if it's chiral and its ligand isn't. A linear complex has the whole molecule's, if that is larger. Other forms, conformers and orbital degeneracy aren't counted. Solutes are at 1 mol/L, and water is the pure liquid.", "energies": "Final energies are single points by PySCF, in the def2-TZVPD basis with density fitting, in SMD's continuum of water at 25 °C, with SMD18's radii for Br and I and at least 2 Å for each metal. Elements past Kr have def2's scalar-relativistic core potentials, and there is no other relativity, no spin–orbit coupling and no counterpoise correction. The second continuum is C-PCM, with 1.2 times the van der Waals radii (1.32 Å for H, and at least 2.4 Å for metals) and no surface tensions. The values in a vacuum are on the same structures. There most ions with two or more negative charges don't bind their last electrons, which only the basis holds in. CCSD(T) is a composite estimate of its basis limit in a vacuum, with ωB97M-V's solvation energy added: Hartree–Fock in quadruple zeta, MP2's correlation extrapolated from triple and quadruple zeta (both by PySCF), and Psi4's DLPNO-CCSD(T) less its local MP2 in triple zeta, with its normal cut-offs, but for a tight one on pairs and looser ones on triples. The bases are jun-cc-pV(n+d)Z for H, B to F and Al to Cl, cc-pwCVnZ for the d block, and aug-cc-pwCVnZ less its highest diffuse shell for the heavier p block, with core potentials from Cu on. The d block's outer cores and the heavier p block's d shells are correlated, and other cores are frozen. On 14 small reactions of ours, the local approximation was 0.014 eV (0.6% of their mean size) from canonical CCSD(T) on average, and at most 0.04 eV (3%), and bound every complex a little too weakly.", "water": "With outer waters, a water molecule's chemical potential is the step from (H₂O)₁₂ to (H₂O)₁₃, by the means of about 16 searches of each. Without them, it's that of one molecule in the continuum, at 55.34 mol/L.", "properties": "Charges, spins and Wiberg's bond orders are of ωB97M-V's orbitals in SMD, in intrinsic atomic orbitals that are built on the free atoms' Hartree–Fock orbitals. The frontier levels are that calculation's too, where the lowest empty one is often a diffuse state, and the dipole is about the centre of mass.", "tests": "Of 464 species that were searched again with twice the starts, 13 came out over 14 kJ/mol lower with outer waters, which is 2.5 powers of ten in a constant, and 13 as much higher. The largest fall was 25 kJ/mol. Of 925 searches of outer waters on ions that had several, 1 ended over 25 kJ/mol above their middle one, or the lower of two. Such a stray is left out, but wouldn't be noticed in a complex with a ligand, which nearly always has only one. In 189 reactions with no outer waters, ωB97M-V/def2-QZVPPD was 2.9 kJ/mol from the main method on average (4.2% of their free energies' mean size). In 189 reactions with no outer waters, ωB97M-V by Psi4 was 0.9 kJ/mol from the main method on average (1.3% of their free energies' mean size).", "runs": "The runs below include those on rival forms, whose warnings needn't apply to the forms that are used."}, "results": [{"model": "with 12 outer waters", "equation": "[Al(H₂O)₆]³⁺ + CHO₂⁻ ⇌ [Al(CHO₂)(H₂O)₅]²⁺ + H₂O", "known_error": "Against 553 binding constants that were measured, or follow from measured constants, ωB97M-V's values with 12 outer waters were 2.5 powers of ten off on average (50% of their mean size), with a mean error of +1.8. The other methods' average misses were: PBE0-D3(BJ) 3.3, r²SCAN-D4 2.9, CCSD(T) 2.5 (on 131). Between like-charged cases that differ only in the ion or the ligand, the 2741 changes were off by 67% of their measured mean size, and 92% of the 1754 of a power of ten or more had the right sign. Within one oxidation state, the 2708 changes were off by 67% of their measured mean size, and 92% of the 1736 of a power of ten or more had the right sign. The check of ωB97M-V, whose marks were 2 powers of ten, 50% and 85%, was missed. For the 270 with a ligand that we class, like this one, as binding by one donor, the mean error was +0.3, with a standard deviation of 1.9. For the 51 with this case's charges, the mean error was +0.3, with a standard deviation of 2.1. For the 10 with this ion, the mean error was +3.8, with a standard deviation of 4.7. For the 4 with this ligand, the mean error was +1.9.", "scatter": "Independent searches of one solute's outer waters scatter by about 6 kJ/mol, which here is a standard deviation of about 1.3 in the value.", "log₁₀ K of binding": {"ωB97M-V": 1.3, "PBE0-D3(BJ)": 2.0, "r²SCAN-D4": 1.5, "CCSD(T)": 1.9}, "agreement": "The 4 methods agree in sign, and span 0.7, or 54% of ωB97M-V's value. They share the structures and the model of the water, whose errors aren't in that spread."}, {"model": "with no outer waters", "equation": "[Al(H₂O)₆]³⁺ + CHO₂⁻ ⇌ [Al(CHO₂)(H₂O)₅]²⁺ + H₂O", "known_error": "Against 553 binding constants that were measured, or follow from measured constants, ωB97M-V's values with no outer waters were 9.3 powers of ten off on average (185% of their mean size), with a mean error of +9.3. The other methods' average misses were: PBE0-D3(BJ) 10.0, r²SCAN-D4 10.1, LC-ωPBE-D3(BJ) 10.4, CCSD(T) 9.1 (on 188). Between like-charged cases that differ only in the ion or the ligand, the 2741 changes were off by 121% of their measured mean size, and 93% of the 1754 of a power of ten or more had the right sign. Within one oxidation state, the 2708 changes were off by 120% of their measured mean size, and 93% of the 1736 of a power of ten or more had the right sign. The check of ωB97M-V, whose marks were 2 powers of ten, 50% and 85%, was missed. For the 270 with a ligand that we class, like this one, as binding by one donor, the mean error was +6.9, with a standard deviation of 5.1. For the 51 with this case's charges, the mean error was +10.5, with a standard deviation of 5.4. For the 10 with this ion, the mean error was +20.4, with a standard deviation of 11.9. For the 4 with this ligand, the mean error was +5.5.", "log₁₀ K of binding": {"ωB97M-V": 11.4, "PBE0-D3(BJ)": 11.6, "r²SCAN-D4": 11.9, "LC-ωPBE-D3(BJ)": 11.3, "CCSD(T)": 12.0}, "agreement": "The 5 methods agree in sign, and span 0.7, or 6% of ωB97M-V's value. They share the structures and the model of the water, whose errors aren't in that spread.", "in_another_continuum": {"ωB97M-V in C-PCM": 18.7}}], "free_energy's_parts_kJ_per_mol": {"ωB97M-V energy in a vacuum": -1310.9, "ωB97M-V SMD solvation": 1230.5, "B3LYP-D4 nuclear motion, with spin and symmetry": 15.2, "total with no outer waters": -65.2, "ωB97M-V change to the model with outer waters": 57.6, "total with 12 outer waters": -7.6}, "species": [{"species": "[Al(H₂O)₆]³⁺", "spin": "singlet", "coordination_number": 6, "shape": "octahedral", "bonds_to_the_centre": [{"donor": "H₂O", "B3LYP-D4_lengths_Å": [1.901, 1.901, 1.902, 1.902, 1.902, 1.903], "ωB97M-V_bond_orders": [0.38, 0.38, 0.38, 0.38, 0.37, 0.38]}], "ωB97M-V_charges_e": {"Al": 1.6, "H₂O, on average": 0.23}, "most_positive_proton": {"on": "O", "ωB97M-V_charge_e": 0.462, "B3LYP-D4_bond_length_Å": 0.973}, "ωB97M-V_levels_eV": {"highest filled": -13.354, "lowest empty": 0.156}, "ωB97M-V_dipole_D": 2.11, "ωB97M-V_SMD_solvation_energy_kJ_per_mol": -1971.8, "CCSD_T1_diagnostic": 0.008, "B3LYP-D4_zero_point_energy_kJ_per_mol": 400.5, "B3LYP-D4_symmetric_stretch_of_the_bonds_to_the_centre_cm⁻¹": 475, "symmetry_number": 24, "searched": {"relaxations by the learned potential": 264, "constitutions ranked by DFT": 7, "forms that DFT began to relax": 2}, "its_clusters_with_outer_waters": [{"hydrogen_bonds_given_to_the_outer_waters": 12, "hydrogen_bonds_taken_from_them": 1, "ωB97M-V_charge_on_them_e": 1.05, "B3LYP-D4_bonds_to_the_centre_Å": {"H₂O": [1.897, 1.899, 1.904, 1.906, 1.91, 1.936]}, "ωB97M-V_chemical_potential_less_that_with_no_outer_waters_kJ_per_mol": -100.9}, {"hydrogen_bonds_given_to_the_outer_waters": 12, "hydrogen_bonds_taken_from_them": 1, "ωB97M-V_charge_on_them_e": 1.06, "B3LYP-D4_bonds_to_the_centre_Å": {"H₂O": [1.897, 1.903, 1.908, 1.912, 1.913, 1.917]}, "ωB97M-V_chemical_potential_less_that_with_no_outer_waters_kJ_per_mol": -102.1}, {"hydrogen_bonds_given_to_the_outer_waters": 12, "hydrogen_bonds_taken_from_them": 1, "ωB97M-V_charge_on_them_e": 1.04, "B3LYP-D4_bonds_to_the_centre_Å": {"H₂O": [1.903, 1.906, 1.907, 1.907, 1.916, 1.925]}, "ωB97M-V_chemical_potential_less_that_with_no_outer_waters_kJ_per_mol": -100.4}]}, {"species": "CHO₂⁻", "spin": "singlet", "ωB97M-V_most_negative_donor's_charge_e": -0.79, "ωB97M-V_levels_eV": {"highest filled": -9.673, "lowest empty": 1.346}, "ωB97M-V_dipole_D": 2.6, "ωB97M-V_SMD_solvation_energy_kJ_per_mol": -293.4, "CCSD_T1_diagnostic": 0.0189, "B3LYP-D4_zero_point_energy_kJ_per_mol": 53.9, "symmetry_number": 2, "searched": {"relaxations by the learned potential": 132, "constitutions ranked by DFT": 1, "forms that DFT began to relax": 1}, "its_clusters_with_outer_waters": [{"hydrogen_bonds_given_to_the_outer_waters": 0, "hydrogen_bonds_taken_from_them": 5, "ωB97M-V_charge_on_them_e": -0.35, "ωB97M-V_chemical_potential_less_that_with_no_outer_waters_kJ_per_mol": -6.1}, {"hydrogen_bonds_given_to_the_outer_waters": 0, "hydrogen_bonds_taken_from_them": 4, "ωB97M-V_charge_on_them_e": -0.31, "ωB97M-V_chemical_potential_less_that_with_no_outer_waters_kJ_per_mol": -7.2}, {"hydrogen_bonds_given_to_the_outer_waters": 0, "hydrogen_bonds_taken_from_them": 5, "ωB97M-V_charge_on_them_e": -0.34, "ωB97M-V_chemical_potential_less_that_with_no_outer_waters_kJ_per_mol": -8.3}]}, {"species": "[Al(CHO₂)(H₂O)₅]²⁺", "spin": "singlet", "coordination_number": 6, "shape": "octahedral", "opposite_each_other": ["H₂O and H₂O", "H₂O and H₂O", "H₂O and carboxyl O of CHO₂"], "bonds_to_the_centre": [{"donor": "carboxyl O of CHO₂", "B3LYP-D4_lengths_Å": [1.855], "ωB97M-V_bond_orders": [0.45]}, {"donor": "H₂O", "B3LYP-D4_lengths_Å": [1.892, 1.91, 1.927, 1.929, 1.934], "ωB97M-V_bond_orders": [0.39, 0.37, 0.36, 0.36, 0.36]}], "ωB97M-V_charges_e": {"Al": 1.54, "CHO₂": -0.57, "H₂O, on average": 0.21}, "most_positive_proton": {"on": "O", "ωB97M-V_charge_e": 0.459, "B3LYP-D4_bond_length_Å": 0.972}, "ωB97M-V_levels_eV": {"highest filled": -11.047, "lowest empty": 0.317}, "ωB97M-V_dipole_D": 16.61, "ωB97M-V_SMD_solvation_energy_kJ_per_mol": -1003.8, "CCSD_T1_diagnostic": 0.0119, "B3LYP-D4_zero_point_energy_kJ_per_mol": 397.9, "symmetry_number": 4, "searched": {"relaxations by the learned potential": 176, "constitutions ranked by DFT": 9, "forms that DFT began to relax": 5}, "B3LYP-D4_harmonic_wavenumbers_cm⁻¹": "42 128 151 155 160 174 180 212 219 228 244 248 272 278 292 301 316 320 331 348 356 378 386 465 509 537 556 708 720 727 739 748 770 995 1069 1365 1402 1543 1587 1591 1603 1611 1635 2943 3072 3727 3730 3731 3735 3777 3799 3800 3802 3805", "B3LYP-D4_atoms_Å": "Al 0.000 0.000 0.000; O -0.017 1.659 0.828; C 0.533 2.784 0.536; O 1.289 2.982 -0.429; H 0.289 3.616 1.224; O -0.071 -1.768 -0.763; O -1.292 -0.567 1.287; O 1.320 0.551 -1.239; O -1.422 0.506 -1.209; O 1.391 -0.633 1.176; H 0.672 -2.386 -0.659; H -0.464 -1.925 -1.639; H -1.833 -1.364 1.154; H -1.819 0.078 1.789; H 1.458 1.551 -1.161; H 1.287 0.292 -2.175; H -2.298 0.088 -1.144; H -1.236 0.644 -2.154; H 2.272 -0.848 0.824; H 1.192 -1.275 1.879", "its_clusters_with_outer_waters": [{"hydrogen_bonds_given_to_the_outer_waters": 9, "hydrogen_bonds_taken_from_them": 3, "ωB97M-V_charge_on_them_e": 0.73, "B3LYP-D4_bonds_to_the_centre_Å": {"carboxyl O of CHO₂": [1.891], "H₂O": [1.88, 1.9, 1.905, 1.934, 1.96]}, "ωB97M-V_chemical_potential_less_that_with_no_outer_waters_kJ_per_mol": -59.8}], "the_first_cluster's_B3LYP-D4_atoms_Å": "Al 0.000 0.000 0.000; O 0.298 1.750 0.649; C 0.868 2.791 0.180; O 1.382 2.890 -0.953; H 0.889 3.665 0.861; O -0.256 -1.832 -0.565; O -0.855 -0.420 1.621; O 0.831 0.419 -1.656; O -1.665 0.492 -0.784; O 1.710 -0.502 0.815; H 0.438 -2.472 -0.266; H -0.387 -2.005 -1.549; H -1.470 -1.188 1.694; H -0.784 0.083 2.489; H 1.196 1.342 -1.659; H 1.390 -0.195 -2.211; H -2.518 0.225 -0.337; H -1.795 0.344 -1.767; H 2.560 -0.183 0.383; H 1.839 -1.480 0.908; O 2.155 -1.303 -3.176; H 2.633 -0.942 -3.938; H 2.829 -1.768 -2.618; O 3.837 -2.379 -1.349; H 4.668 -2.825 -1.573; H 4.083 -1.512 -0.942; O -1.014 -4.740 -4.041; H -1.398 -4.752 -4.932; H -1.680 -5.176 -3.485; O 4.064 0.095 -0.215; H 4.104 0.908 -0.790; H 4.714 0.236 0.491; O -2.477 -2.527 1.210; H -1.877 -2.771 0.481; H -2.618 -3.332 1.731; O -0.511 0.929 3.834; H -0.762 0.447 4.636; H 0.479 0.903 3.806; O -0.428 -2.217 -3.152; H 0.518 -2.029 -3.349; H -0.631 -3.124 -3.489; O -3.916 -0.309 0.400; H -3.613 -1.195 0.698; H -4.623 -0.481 -0.240; O 2.154 0.773 3.321; H 2.036 0.287 2.476; H 2.671 0.178 3.884; O 4.038 2.352 -1.676; H 4.049 2.214 -2.636; H 3.132 2.665 -1.475; O 1.888 -3.148 0.385; H 2.663 -3.080 -0.226; H 2.014 -3.936 0.933; O -2.060 -0.052 -3.342; H -1.471 -0.843 -3.417; H -1.696 0.602 -3.959"}], "run_times": ["a search by a learned potential (OrbMol-v2, with a cheap continuum), with single points by B3LYP-D4 in C-PCM water in PySCF, 3 runs (3 to 22 atoms): 18 to 154 s each on 8 vCPUs (AMD EPYC).", "relaxation of the likeliest forms by B3LYP-D4 in C-PCM water, in PySCF, 2 runs (19 to 20 atoms): 181 to 378 s each on 8 vCPUs (AMD EPYC).", "a search by a learned potential (OrbMol-v2, with a cheap continuum), with single points and forces by B3LYP-D4 in C-PCM water in PySCF, 2 runs (20 to 22 atoms): 209 to 345 s each on 8 vCPUs (AMD EPYC).", "relaxation of the likeliest forms by B3LYP-D4 in C-PCM water, in PySCF, 2 runs (3 to 4 atoms): 17 to 28 s each on 4 vCPUs (AMD EPYC).", "vibrations by B3LYP-D4 in C-PCM water, in PySCF, 2 runs (3 to 4 atoms): 5 to 17 s each on 4 vCPUs (AMD EPYC).", "def2-TZVPD single points in PySCF, in four functionals in SMD water, and in ωB97M-V also in C-PCM and a vacuum, 7 runs (3 to 20 atoms): 11 to 539 s each on 4 vCPUs (AMD EPYC).", "vibrations by B3LYP-D4 in C-PCM water, in PySCF, 2 runs (19 to 20 atoms): 289 to 321 s each on 16 vCPUs (AMD EPYC).", "a search of outer waters by a learned potential (OrbMol-v2, with a cheap continuum), 7 runs (40 to 56 atoms): 508 to 1,161 s each on 32 vCPUs (AMD EPYC).", "relaxation with outer waters by B3LYP-D4 in C-PCM water, in PySCF, 7 runs (40 to 56 atoms): 294 to 1,426 s each on 16 vCPUs (AMD EPYC, Intel Xeon).", "vibrations with outer waters by B3LYP-D4 in C-PCM water, in PySCF, 11 runs (40 to 56 atoms): 761 to 2,334 s each on 32 vCPUs (AMD EPYC, Intel Xeon).", "def2-TZVPD single points in PySCF, in three functionals in SMD water, 4 runs (55 to 56 atoms): 827 to 2,255 s each on 16 vCPUs (AMD EPYC, Intel Xeon).", "def2-TZVPD single points in PySCF, in three functionals in SMD water, 3 runs (40 atoms): 764 to 942 s each on 8 vCPUs (AMD EPYC)."]}